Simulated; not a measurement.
{"formula": "La4Al6O15", "space_group": "C2/c", "property": "phonon spectrum", "method": {"name": "harmonic phonons by finite displacements in r²SCAN", "program": "Our DFT code for the forces and phonopy 4.13 for the interpolation, with our own scripts for the force constants and sums", "known_error": "In our tests of r²SCAN, 11 of 136 crystals with a measured structure had an imaginary mode, and in 7 crystals whose lowest mode was at 20i to 73i cm⁻¹, VASP's lay within 9 cm⁻¹ of it."}, "notes": ["The LO–TO splitting is from Born charges and ε∞ found by perturbation theory in our DFT code with r²SCAN.", "The optical frequencies at Γ are without the shift of the longitudinal modes.", "The zone's boundary is listed only where a wave doubles the cell.", "A negative frequency is an imaginary one.", "Wavevectors q are in the reciprocal axes of the conventional cell.", "The remaining notes are on the crystal's structure and ground state.", "The gap in r²SCAN is typically 20 to 30% too narrow, by our tests."], "caution": "Some of these results are doubtful; see the notes after them.", "structure": {"cell": {"a": 12.887, "b": 4.997, "c": 21.026, "beta": 93.5}, "sites": [["La", "8f", 0.1361, 0.2055, 0.3004], ["La", "8f", 0.145, 0.2229, 0.1024], ["Al", "8f", 0.0789, 0.2605, 0.6948], ["Al", "8f", 0.0842, 0.2904, 0.9143], ["Al", "8f", 0.1626, 0.1845, 0.4748], ["O", "4e", 0, 0.8867, 0.25], ["O", "8f", 0.0313, 0.1569, 0.6192], ["O", "8f", 0.0726, 0.3926, 0.1977], ["O", "8f", 0.0792, 0.3591, 0.4206], ["O", "8f", 0.1182, 0.1405, 0.988], ["O", "8f", 0.1791, 0.203, 0.8614], ["O", "8f", 0.1989, 0.1042, 0.7071], ["O", "8f", 0.2065, 0.3126, 0.551]], "relaxed_in": "r²SCAN", "starting_structure": "a calculated one from the Alexandria database"}, "values": {"has_imaginary_modes": null, "highest_frequency_cm-1": 919, "optical_frequencies_at_gamma_cm-1": [38, 41, 46, 58, 64, 69, 75, 76, 78, 85, 96, 97, 100, 102, 102, 103, 106, 106, 109, 116, 117, 128, 132, 134, 139, 143, 151, 151, 155, 162, 162, 167, 169, 174, 181, 189, 190, 196, 202, 204, 204, 211, 214, 217, 223, 224, 224, 226, 233, 235, 236, 246, 251, 257, 259, 266, 270, 271, 276, 285, 289, 289, 291, 305, 305, 310, 317, 321, 326, 333, 344, 348, 349, 355, 356, 363, 364, 373, 379, 383, 397, 399, 400, 405, 411, 420, 422, 429, 435, 443, 448, 451, 483, 486, 501, 501, 506, 522, 535, 564, 565, 586, 587, 592, 592, 617, 617, 625, 637, 650, 661, 665, 674, 684, 693, 701, 704, 705, 705, 711, 713, 728, 730, 730, 735, 740, 741, 748, 756, 783, 784, 790, 790, 797, 797, 802, 808, 827, 838, 838, 842, 848, 865, 865, 882, 882, 900], "highest_longitudinal_frequency_at_gamma_cm-1": 919, "frequencies_at_zone_boundary_cm-1": {"q = (1/2, 1/2, 1/2)": [-5, 44, 50, 60, 63, 68, 77, 78, 79, 82, 82, 84, 93, 94, 95, 100, 106, 107, 109, 112, 114, 119, 120, 123, 128, 134, 136, 139, 142, 150, 153, 155, 159, 162, 166, 168, 170, 171, 173, 178, 179, 183, 193, 201, 205, 209, 214, 215, 221, 226, 235, 235, 238, 240, 253, 256, 268, 270, 272, 275, 277, 282, 285, 289, 298, 298, 309, 310, 316, 321, 323, 330, 330, 339, 344, 344, 346, 349, 364, 367, 368, 373, 380, 386, 392, 407, 408, 410, 414, 420, 421, 422, 435, 437, 442, 448, 468, 471, 482, 487, 493, 497, 567, 574, 585, 591, 593, 594, 616, 626, 630, 638, 652, 659, 664, 672, 681, 690, 696, 707, 713, 717, 723, 730, 733, 736, 743, 747, 752, 761, 766, 768, 798, 802, 804, 807, 812, 823, 824, 827, 830, 844, 845, 852, 856, 859, 862, 867, 869, 869], "q = (1/2, 1/2, 0)": [-4, 42, 52, 60, 64, 66, 76, 77, 81, 82, 83, 84, 92, 93, 97, 101, 102, 107, 110, 114, 115, 116, 120, 125, 126, 133, 137, 139, 141, 151, 153, 156, 159, 161, 166, 167, 168, 171, 173, 181, 181, 183, 193, 200, 202, 206, 214, 221, 224, 225, 228, 236, 239, 243, 254, 254, 268, 270, 271, 273, 280, 283, 284, 287, 296, 300, 308, 313, 316, 319, 323, 328, 331, 340, 343, 344, 345, 349, 362, 365, 373, 377, 383, 386, 388, 399, 405, 413, 416, 421, 425, 425, 433, 434, 445, 446, 467, 472, 484, 485, 493, 498, 568, 573, 586, 590, 592, 595, 620, 620, 633, 637, 652, 659, 663, 671, 684, 688, 696, 707, 715, 715, 723, 730, 735, 736, 743, 744, 754, 761, 767, 768, 798, 801, 805, 806, 813, 821, 824, 826, 836, 836, 847, 853, 855, 859, 864, 866, 869, 870], "q = (0, 0, 1/2)": [20, 20, 23, 23, 40, 40, 65, 65, 67, 67, 78, 78, 91, 91, 100, 100, 101, 101, 102, 102, 109, 109, 123, 123, 126, 126, 137, 137, 150, 150, 156, 156, 163, 163, 171, 171, 183, 183, 194, 194, 200, 200, 206, 206, 212, 212, 221, 221, 222, 222, 232, 232, 239, 239, 250, 250, 258, 258, 270, 270, 272, 272, 289, 289, 290, 290, 307, 307, 312, 312, 328, 328, 334, 334, 351, 351, 352, 352, 367, 367, 377, 377, 386, 386, 402, 402, 411, 411, 421, 421, 435, 435, 448, 448, 484, 484, 498, 498, 504, 504, 534, 534, 566, 566, 586, 586, 592, 592, 617, 617, 634, 634, 655, 655, 672, 672, 690, 690, 704, 704, 704, 704, 713, 713, 730, 730, 733, 733, 744, 744, 755, 755, 784, 784, 790, 790, 797, 797, 808, 808, 838, 838, 843, 843, 865, 865, 881, 881, 900, 900], "q = (1, 0, 0)": [37, 41, 48, 51, 64, 65, 72, 73, 78, 78, 81, 81, 82, 96, 97, 99, 101, 103, 105, 107, 107, 118, 119, 124, 125, 126, 133, 138, 140, 146, 152, 154, 155, 158, 168, 169, 177, 179, 180, 190, 192, 194, 196, 199, 208, 215, 215, 218, 230, 232, 237, 240, 247, 250, 251, 257, 271, 271, 272, 274, 281, 286, 289, 294, 295, 295, 310, 317, 318, 320, 321, 324, 333, 340, 350, 355, 356, 366, 366, 368, 371, 382, 388, 389, 397, 400, 403, 409, 426, 429, 431, 441, 444, 444, 453, 457, 473, 486, 492, 495, 504, 510, 569, 569, 588, 588, 592, 592, 614, 616, 634, 646, 650, 655, 661, 674, 688, 691, 692, 695, 711, 713, 713, 715, 728, 731, 740, 741, 744, 746, 777, 785, 787, 788, 794, 800, 800, 803, 812, 815, 821, 837, 845, 847, 853, 861, 862, 880, 891, 906], "q = (1, 0, 1/2)": [39, 39, 53, 53, 63, 63, 70, 70, 77, 77, 85, 85, 89, 89, 95, 95, 99, 99, 108, 108, 116, 116, 118, 118, 130, 130, 135, 135, 139, 139, 150, 150, 167, 167, 169, 169, 172, 172, 182, 182, 193, 193, 203, 203, 210, 210, 218, 218, 230, 230, 239, 239, 247, 247, 255, 255, 270, 270, 273, 273, 281, 281, 293, 293, 298, 298, 311, 311, 319, 319, 322, 322, 335, 335, 355, 355, 360, 360, 369, 369, 371, 371, 392, 392, 398, 398, 405, 405, 428, 428, 436, 436, 443, 443, 455, 455, 479, 479, 494, 494, 508, 508, 569, 569, 588, 588, 592, 592, 615, 615, 638, 638, 654, 654, 667, 667, 691, 691, 693, 693, 713, 713, 713, 713, 730, 730, 741, 741, 745, 745, 781, 781, 787, 787, 797, 797, 802, 802, 813, 813, 828, 828, 847, 847, 860, 860, 868, 868, 900, 900]}, "dispersion_cm-1": {"(ζ, 0, 0)": {"ζ = 0": [0, 0, 0, 38, 41, 46, 58, 64, 69, 75, 76, 85, 91, 97, 99, 100, 102, "…", 865, 865, 882, 900, 911], "ζ = 1/2*": [22, 27, 39, 46, 51, 56, 59, 67, 70, 73, 84, 85, 92, 93, 95, "…", 859, 864, 881, 897, 908], "ζ = 1": [37, 41, 48, 51, 64, 65, 72, 73, 78, 78, 81, 81, 82, 96, 97, "…", 861, 862, 880, 891, 906]}, "(0, ζ, 0)": {"ζ = 0": [0, 0, 0, 38, 41, 47, 58, 64, 69, 75, 77, 78, 86, 96, 97, 100, 102, "…", 865, 875, 882, 882, 906], "ζ = 1/2*": [34, 39, 50, 55, 60, 66, 74, 78, 79, 80, 85, 86, 91, 96, 97, "…", 857, 858, 863, 867, 867, 870], "ζ = 1": [37, 41, 48, 51, 64, 65, 72, 73, 78, 78, 81, 81, 82, 96, 97, "…", 861, 862, 880, 891, 906]}, "(0, 0, ζ)": {"ζ = 0": [0, 0, 0, 38, 41, 46, 58, 64, 69, 75, 76, 79, 85, 97, 97, 100, 102, "…", 865, 881, 882, 900, 900], "ζ = 1/4*": [9, 12, 19, 31, 36, 48, 62, 65, 67, 69, 78, 78, 87, 95, 99, "…", 865, 881, 882, 900, 900], "ζ = 1/2": [20, 20, 23, 23, 40, 40, 65, 65, 67, 67, 78, 78, 91, 91, 100, 100, 101, 101, 102, 102, 109, 109, 123, 123, 126, 126, 137, 137, 150, 150, "…", 838, 838, 843, 843, 865, 865, 881, 881, 900, 900]}}, "density_of_states": {"bin_width_cm-1": 50, "percent_of_modes": [2, 9, 9, 9, 8, 7, 7, 6, 6, 4, 1, 4, 3, 4, 6, 5, 6, 4, 0], "percent_imaginary": "<0.1"}, "mean_frequency_cm-1": null, "zero_point_energy_meV_per_atom": null, "vibrational_entropy_J_per_K_mol_atoms": null, "isochoric_heat_capacity_J_per_K_mol_atoms": null}, "ground_state": {"method": "r²SCAN", "program": "our DFT code", "energy_above_hull_meV_per_atom": 113, "magnetic_order": "none"}, "notes_on_the_results": {"notes": ["The force constants are from frozen waves at 6 distinct wavevectors, on a superlattice that is at least 9 Å across. One more wave was calculated, where the interpolation was imaginary.", "It isn't settled whether any mode is imaginary. The lowest calculated mode is 5i cm⁻¹ at q = (1/2, 1/2, 1/2). That mode's stiffness is within the calculation's noise of zero. It has 49% of its kinetic energy on La, 39% on O and 12% on Al. O moves furthest.", "The sums over the modes don't count as values, since they need every mode to be real, which is in doubt. With every imaginary mode taken as a real one of the same size, the sums over the zone give a mean frequency of 403 cm⁻¹, a zero-point energy of 75.0 meV per atom, and at 298 K an entropy of 19.4 and a heat capacity of 17.9 J/(K·mol of atoms). The lowest gap in the spectrum runs from 535 to 564 cm⁻¹.", "The dispersion's lines are in the reciprocal axes of the conventional cell, and run from Γ up to the wave that doubles the primitive cell. A point with * is interpolated, which is least sure for the lowest branches, and can make a real mode imaginary. At ζ = 0 the longitudinal modes have their shift for that direction. On a superlattice under 10 Å across, a low mode with * can be off by half or more, as one was in our test of HfVGe. Here the interpolation may well make the lowest modes too soft. Only the lowest and the highest modes are listed, and … stands for the rest."]}, "run_times": {"this_property": ["Our DFT code, r²SCAN single point, 418 runs: from 18 s (50 atoms, 40 k-points) to 8.1 min (200 atoms, 12 k-points) on 16 vCPUs, summing to 15 h.", "Our DFT code, r²SCAN DFPT permittivity and Born charges with their ground state (50 atoms, 15 k-points, further k-points of its own for the field's response): 59 s on 16 vCPUs (AMD EPYC).", "phonopy, phonon spectrum and thermal properties from given force constants (50 atoms): 26 s on 4 vCPUs (AMD EPYC).", "phonopy, phonon density of states from given force constants (50 atoms): 9 s on 4 vCPUs (AMD EPYC).", "phonopy, phonon dispersion from given force constants (50 atoms): 2 s on 4 vCPUs (AMD EPYC).", "Together these used 239 vCPU-hours."]}}